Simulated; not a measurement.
{"formula": "FeIr5", "space_group": "Cmmm", "property": "orbital make-up of the electronic states", "method": {"name": "r²SCAN, with Löwdin's projections of the states", "program": "our DFT code", "known_error": "In our tests on 61 crystals, our DFT code and VASP agreed within 0.05 eV on a centre and 1 point on a share nine times in ten, but another choice of orbitals often changes a share by 10 to 60% of itself, and typically moves a centre by 0.1 eV, or by 0.3 for an early metal's d and 0.7 for a metal's p."}, "notes": ["Our DFT code projects the states on free atoms' orbitals, made orthogonal by Löwdin's method, and our own script averages over energy, so counts and shares are approximate.", "A shell's centre is the mean energy of the middle 80% of its filled states, over all its element's atoms, and its marks are the means around their 10% and 90% points. Its count includes its share of the bonds, so a formally empty shell has one too.", "Energies are from the Fermi level, and states are counted down to −12 eV. A shell may have gaps between its marks, so its centre is a mean and needn't be a level. Weight in a distant band can pull a mark far out, and the centre too.", "Densities of states are of both spins, and are converged to about 5%, except beside narrow peaks and in dips. Those at the Fermi level are averaged over about 0.1 eV, so beside a steep edge they take in its tail.", "The rest of the states lies in shells that aren't named, such as most elements' outer s, or in no orbital, as between the atoms. Most metals' empty p shells aren't projected on, so their neighbours' counts and shares take in part of that weight.", "These states are calculated without spin–orbit coupling, which would split Ir 5d.", "The remaining notes are on the crystal's structure and ground state.", "r²SCAN puts the magnetic metals Cr, Fe and Co too low in energy beside many of their compounds, so one that has been made can seem unstable, most of all where that element is among its competing phases.", "r²SCAN can give a metal moments that are too large, or that the real one lacks, and can choose the wrong order."], "structure": {"cell": {"a": 3.819, "b": 11.482, "c": 3.809}, "sites": [["Fe", "2a", 0, 0, 0], ["Ir", "2c", 0.5, 0, 0.5], ["Ir", "4i", 0, 0.3333, 0], ["Ir", "4j", 0, 0.1655, 0.5]], "relaxed_in": "r²SCAN", "starting_structure": "a calculated one from the Alexandria database"}, "values": {"filled_shells": {"Fe 3d": {"electrons_per_atom": 6.5, "centre_eV": -3.56, "lower_mark_eV": -5.9, "upper_mark_eV": -1.0}, "Ir 5d": {"electrons_per_atom": 7.9, "centre_eV": -3.75, "lower_mark_eV": -6.7, "upper_mark_eV": -0.8}}, "states_at_the_fermi_level_per_eV_per_atom": 0.77, "mean_states_per_eV_per_atom_in_ranges_from_the_fermi_level": {"−1.5 to 0 eV": 1.01, "−0.3 to 0 eV": 0.88, "0 to 0.3 eV": 0.79, "0 to 1.5 eV": 1.02}, "shares_at_the_fermi_level_percent": {"Ir 5d": 82, "Fe 3d": 11, "the rest": 7}, "states_at_the_fermi_level_per_eV_per_atom_of_its_element": {"Fe 3d": 0.51, "Ir 5d": 0.75}}, "ground_state": {"method": "r²SCAN", "program": "our DFT code", "energy_above_hull_meV_per_atom": 22, "magnetic_order": "antiferromagnetic"}, "notes_on_the_results": {"notes": ["Within 1.5 eV of the Fermi level the density of states, per eV and atom and averaged over about 0.1 eV, is highest (1.55) at +1.30 eV. Within 1.5 eV of the Fermi level it is lowest (0.67) at +0.70 eV."]}, "run_times": {"this_property": ["Our DFT code, r²SCAN single point with density of states (12 atoms, 500 k-points, 2,916-point k-mesh for the density of states, spin-polarised): 57 s on 16 vCPUs (AMD EPYC)."]}}